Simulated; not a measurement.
{"what": "The passage of one Bi atom through monolayer GaS with one S vacancy in the upper face.", "series": ["Metals through monolayer GaS with one S vacancy in the upper face (the metal changes)", "Bi through openings in monolayer GaS (the opening changes)", "Bi through sheets with one chalcogen vacancy in the upper face (the sheet changes)"], "method": "Plane-wave PAW DFT in our DFT code, with a smooth cutoff about 360 eV, Gaussian smearing of 0.01 eV, a dipole correction and a search for lower electronic states at each minimum and top. Structures, and every value that names no other method, are from r²SCAN+rVV10 on Γ alone, at its own lattice constant. The values of HSE06+rVV10, rev-vdW-DF2, RPBE are single points at those structures, and not their own minima or saddles. HSE06's rVV10 has our DFT code's own fitted damping. RPBE has no dispersion. Each value under energies includes the change that r²SCAN+rVV10 gave on a Γ-centred 3×3 k-mesh. The periodic cell is neutral, with one guest, and the sheet free-standing, with no substrate, metal film or field. Energies are static, with no zero-point or thermal terms, and with collinear spin and no spin–orbit coupling.", "search": "The learned potential PET-MAD-S 1.6 proposed the structures: it dropped the atom on up to ten spots of each face (or of one, where they're alike) and put it at 16 random places in the sheet, all within 2.7 Å of the defect's middle, and relaxed 14 ways through, of which 3 had their minima relaxed in DFT. The minima and tops given here were then relaxed in r²SCAN+rVV10, with every atom free and the cell fixed, the tops by a climbing elastic band. The atom was also dropped into the widest channel in r²SCAN+rVV10 itself. The path is the lowest over all those hops, which may be joined through copies by symmetry. Hops that looked far lower than the highest weren't climbed. No path was tried on which the atom stays behind in place of one of the sheet's, so a lower route may exist.", "lab_check": "The barriers are unchecked, as we found no measured one for a metal's passage through a known opening. Against related measurements, mostly on supported sheets or bulk crystals, r²SCAN+rVV10 missed two of our marks. Taking a top under the free atom's energy plus 0.3 eV as passable, it gave 4 of 5 reported outcomes (3 of them inferred with DFT's help), but not the only one that was blocked, Au at bilayer silica. For K on graphene it gave a binding 46% (0.46 eV) stronger, and a height just over 7% lower, than those on graphite, against marks of 25% and 7%. It met our marks on 6 bond lengths in graphene's holes (1.2% off on average; 4 are EXAFS fits of N-doped carbon powders) and on adatoms' sites and magnetism (5 of 6 right, but not Co's site).", "known_errors": "The search can miss a lower path or minimum. A second one, with other random starts and twice the effort, moved 5 of 58 random cases' barriers by over 0.1 eV: one down by 0.4 eV (53%), and four up by 8 to 14%. Another learned potential led DFT to a barrier over 0.1 eV lower in 2 of 27 (by 4 to 5%), and to such a deeper minimum in 1 of 28 (by 7% of its binding). Cells about twice as large moved 10 barriers by 0.05 eV on average (1.5% of their mean, but 45% of the smallest), and their binding energies by up to 7%, though the cases that depend most on the k-mesh weren't among them. In 4 cases VASP, on the same structures, differed by up to 0.02 eV in the barrier (at most 8%) and up to 0.13 eV in the binding energy (29% of that one).", "definitions": "A minimum counts if the guest has pulled none of the sheet's atoms from its place and lies within 3.5 Å of the defect's axis, or else only where no other was found. A landing is the lowest such one that an atom dropped from that side relaxed into, which can lie within the sheet, or at which the proposed paths stopped at over 2.8 Å from the middle on that side, if the way from there has the same top. A barrier is the path's top over that landing, so it leaves out the energy to get away again afterwards. The binding energy is the free atom's and the empty sheet's, less that of the deepest minimum that counts, which needn't lie on the path. A height is over the sheet's middle plane, as that lies about the atom. The solid metal is rhombohedral Bi. An atom is out of its place if it has lost over half of its bonds or, except at a landing, if the guest has taken its site. Such exchanges weren't searched for, and can lie much deeper.", "doubts": ["Some of these results are doubtful; see the notes after them."], "empty_sheet": {"cell": "Ga32S31", "unstrained_lattice_constant_A": 3.577, "faces_are_alike": false, "widest_straight_channel_radius_to_the_nuclei_A": 1.96, "cell_moment_muB": {"r²SCAN+rVV10": 0.0, "HSE06+rVV10": 0.0, "rev-vdW-DF2": 0.0, "RPBE": 0.0}, "highest_filled_and_lowest_empty_level_from_the_upper_vacuum_eV": {"r²SCAN+rVV10": [-6.12, -4.05], "HSE06+rVV10": [-6.36, -3.89]}, "about": "This is the lowest form that was found from starts near the plain cut. One whose atoms have hopped to other sites could be lower.", "largest_move_as_the_opening_relaxed_A": 0.27}, "free_atom_moment_muB": {"r²SCAN+rVV10": 3.0, "HSE06+rVV10": 3.0, "rev-vdW-DF2": 3.0, "RPBE": 3.0}, "energies": {"barrier_from_above_eV": {"r²SCAN+rVV10": 4.53, "HSE06+rVV10": 4.36, "rev-vdW-DF2": 3.63, "RPBE": 3.74}, "barrier_from_below_eV": {"r²SCAN+rVV10": 2.2, "HSE06+rVV10": 1.88, "rev-vdW-DF2": 1.43, "RPBE": 2.12}, "binding_energy_eV": {"r²SCAN+rVV10": 2.53, "HSE06+rVV10": 2.71, "rev-vdW-DF2": 2.44, "RPBE": 1.53}, "top_over_the_free_atom_eV": {"r²SCAN+rVV10": 2.0, "HSE06+rVV10": 1.64, "rev-vdW-DF2": 1.19, "RPBE": 2.21}, "deepest_minimum_over_the_solid_metal_eV": {"r²SCAN+rVV10": 0.01}, "top_over_the_solid_metal_eV": {"r²SCAN+rVV10": 4.55}, "deepest_minimum_over_an_adatom_on_the_perfect_sheet_eV": {"r²SCAN+rVV10": -2.33, "HSE06+rVV10": -2.48, "rev-vdW-DF2": -2.2, "RPBE": -1.62}, "top_over_an_adatom_on_the_perfect_sheet_eV": {"r²SCAN+rVV10": 2.21, "HSE06+rVV10": 1.88, "rev-vdW-DF2": 1.43, "RPBE": 2.12}}, "agreement": {"barrier_from_above": "The 4 functionals span 0.90 eV (20% of r²SCAN+rVV10's value), and agree on the sign.", "binding_energy": "The 4 functionals span 1.18 eV (47% of r²SCAN+rVV10's value), and agree on the sign.", "top_over_the_free_atom": "The 4 functionals span 1.02 eV (51% of r²SCAN+rVV10's value), and agree on the sign."}, "rates": {"about": "log₁₀ of the passages a second of an atom at the upper landing, by Arrhenius's law with an assumed, and not calculated, attempt frequency of 10¹³ per second. It leaves out getting away on the far side, and the atom's leaving by easier ways.", "at_100_C": {"r²SCAN+rVV10": -48.2, "HSE06+rVV10": -45.9, "rev-vdW-DF2": -36.0, "RPBE": -37.5, "spread_in_decades": 12.2}, "at_400_C": {"r²SCAN+rVV10": -20.9, "HSE06+rVV10": -19.6, "rev-vdW-DF2": -14.2, "RPBE": -15.0, "spread_in_decades": 6.7}}, "landing_from_above": {"height_A": 3.07, "nearest_neighbours_A": {"Ga": [2.69, 2.79, 2.8]}, "guest_hirshfeld_moment_muB": 0.48, "guest_bader_charge_e": 0.01, "largest_move_of_a_sheet_atom_A": 0.33, "cell_moment_muB": {"r²SCAN+rVV10": 1.0, "HSE06+rVV10": 1.0, "rev-vdW-DF2": 1.0, "RPBE": 1.0}, "highest_filled_and_lowest_empty_level_from_the_upper_vacuum_eV": {"r²SCAN+rVV10": [-5.9, -5.3], "HSE06+rVV10": [-6.19, -5.21]}}, "landing_from_below": {"height_A": -5.51, "nearest_neighbours_A": {"S": [3.8, 3.81, 3.84]}, "guest_hirshfeld_moment_muB": 2.75, "guest_bader_charge_e": 0.06, "largest_move_of_a_sheet_atom_A": 0.01, "cell_moment_muB": {"r²SCAN+rVV10": 3.0, "HSE06+rVV10": 3.0, "rev-vdW-DF2": 3.0, "RPBE": 3.0}, "highest_filled_and_lowest_empty_level_from_the_upper_vacuum_eV": {"r²SCAN+rVV10": [-5.29, -4.06], "HSE06+rVV10": [-5.53, -3.89]}}, "top_of_the_path": {"height_A": -0.6, "nearest_neighbours_A": {"S": [2.6, 2.62], "Ga": [2.63]}, "guest_hirshfeld_moment_muB": 0.27, "guest_bader_charge_e": 0.76, "sheet_bonds_opened": ["Ga–Ga from 2.47 to 3.52 Å", "Ga–S from 2.33 to 4.87 Å", "Ga–S from 2.33 to 3.64 Å", "Ga–S from 2.33 to 3.08 Å"], "sheet_bonds_made": ["Ga–Ga from 4.39 to 2.60 Å", "Ga–S from 4.06 to 2.35 Å"], "largest_move_of_a_sheet_atom_A": 2.35, "cell_moment_muB": {"r²SCAN+rVV10": 1.0, "HSE06+rVV10": 1.0, "rev-vdW-DF2": 1.0, "RPBE": 1.0}, "highest_filled_and_lowest_empty_level_from_the_upper_vacuum_eV": {"r²SCAN+rVV10": [-5.29, -4.78], "HSE06+rVV10": [-5.45, -4.71]}, "energy_of_bending_the_sheet_alone_eV": 5.66}, "path": {"about": "From above to below, in r²SCAN+rVV10, without the finer mesh. Energies count from the landing from above, and the images' include the smearing's entropy.", "steps": [{"minimum_eV": 0.0, "height_A": 3.07, "nearest_neighbours_A": {"Ga": [2.69, 2.79, 2.8]}}, {"hop": "climbed", "top_eV": 4.28, "images_height_A": [3.07, 2.2, 1.45, 1.26, 0.51, -0.02, -0.6, -1.22, -0.83], "images_eV": [0.0, 1.01, 1.5, 1.42, 2.88, 3.89, 4.28, 3.81, 3.34], "images_cell_moment_muB": [1.0, 1.0, 1.0, 1.0, 1.0, 1.0, 1.0, 1.0, 1.0], "its_dips_relaxed": [{"minimum_eV": 1.29, "height_A": 1.4, "nearest_neighbours_A": {"Ga": [2.69, 2.73, 2.77]}}]}, {"minimum_eV": 3.34, "height_A": -0.83, "nearest_neighbours_A": {"S": [2.59, 2.59], "Ga": [2.99]}}, {"hop": "climbed", "top_eV": 3.77, "images_height_A": [-0.83, -1.31, -1.68, -2.04, -2.6, -3.39, -4.26, -4.09], "images_eV": [3.34, 3.41, 3.48, 3.55, 3.55, 3.77, 3.37, 3.23], "images_cell_moment_muB": [1.0, 1.0, 1.0, 1.0, 1.0, 1.0, 1.0, 1.0]}, {"minimum_eV": 3.23, "height_A": -4.09, "nearest_neighbours_A": {"S": [2.54, 2.58]}}, {"hop": "climbed", "top_eV": 3.45, "images_height_A": [-4.09, -4.32, -4.4, -4.63, -5.3, -5.67, -5.63, -5.42, -4.84], "images_eV": [3.23, 3.33, 3.45, 2.59, 2.18, 2.03, 2.01, 2.14, 2.33], "images_cell_moment_muB": [1.0, 1.0, 1.0, 1.0, 3.0, 3.0, 3.0, 3.0, 1.0], "its_dips_relaxed": [{"minimum_eV": 2.0, "height_A": -5.51, "nearest_neighbours_A": {"S": [3.8, 3.8, 3.85]}}]}, {"minimum_eV": 2.33, "height_A": -4.84, "nearest_neighbours_A": {"S": [2.56]}}, {"hop": "climbed", "top_eV": 2.4, "images_height_A": [-4.84, -4.98, -5.71, -5.67, -5.51], "images_eV": [2.33, 2.4, 2.04, 2.02, 2.0], "images_cell_moment_muB": [1.0, 3.0, 3.0, 3.0, 3.0]}, {"minimum_eV": 2.0, "height_A": -5.51, "nearest_neighbours_A": {"S": [3.8, 3.81, 3.84]}}], "crosses_this_far_from_the_axis_A": 1.4, "higher_paths_tops_eV": [4.33, 4.44]}, "structures": {"about": "Cartesian positions in Å, from r²SCAN+rVV10, of the guest and of 24 of the sheet's atoms about its way.", "cell": [[14.308, 0.0, 0.0], [-7.154, 12.391, 0.0], [0.0, 0.0, 19.0]], "empty": ["Ga -1.56 0.90 1.17", "Ga -1.74 1.00 -1.29", "S 0.00 0.00 -2.47", "Ga -3.56 4.09 1.24", "S -1.74 2.99 2.26", "S -1.79 3.10 -2.29", "Ga 0.00 -1.80 1.17", "Ga 0.00 -2.01 -1.29", "S 1.72 -3.00 2.26", "S 1.79 -3.10 -2.29", "Ga 1.56 0.90 1.17", "Ga 1.74 1.00 -1.29", "S 3.46 0.01 2.26", "S 3.58 0.00 -2.29", "Ga 0.00 4.12 1.22", "Ga 0.00 4.14 -1.22", "S 1.74 2.99 2.26", "S 1.79 3.10 -2.29", "S -3.46 0.01 2.26", "S -3.58 0.00 -2.29", "Ga -3.57 -2.06 1.22", "Ga -3.59 -2.07 -1.22", "S -1.72 -3.00 2.26", "S -1.79 -3.10 -2.29"], "landing_from_above": ["Bi -0.03 0.03 3.11", "Ga -1.80 1.03 1.35", "Ga -1.81 1.04 -1.11", "S -0.03 0.02 -2.26", "Ga -3.61 4.16 1.19", "S -1.85 3.18 2.29", "S -1.80 3.08 -2.26", "Ga 0.10 -2.04 1.23", "Ga 0.02 -2.04 -1.21", "S 1.84 -3.14 2.28", "S 1.79 -3.09 -2.30", "Ga 1.82 0.93 1.23", "Ga 1.78 1.01 -1.21", "S 3.65 -0.03 2.28", "S 3.57 -0.01 -2.30", "Ga -0.02 4.12 1.22", "Ga -0.01 4.13 -1.21", "S 1.77 3.06 2.27", "S 1.78 3.08 -2.26", "S -3.68 0.01 2.29", "S -3.57 0.02 -2.27", "Ga -3.58 -2.04 1.22", "Ga -3.58 -2.05 -1.21", "S -1.76 -3.06 2.27", "S -1.78 -3.08 -2.26"], "landing_from_below": ["Bi -0.01 2.30 -5.55", "Ga -1.56 0.90 1.17", "Ga -1.74 1.00 -1.29", "S 0.00 0.00 -2.47", "Ga -3.56 4.09 1.25", "S -1.74 2.99 2.25", "S -1.79 3.11 -2.29", "Ga 0.00 -1.81 1.17", "Ga 0.00 -2.01 -1.28", "S 1.73 -3.00 2.26", "S 1.79 -3.10 -2.29", "Ga 1.56 0.90 1.17", "Ga 1.74 1.00 -1.29", "S 3.46 0.01 2.25", "S 3.58 0.00 -2.30", "Ga 0.00 4.12 1.21", "Ga 0.00 4.14 -1.22", "S 1.74 2.99 2.25", "S 1.79 3.11 -2.29", "S -3.46 0.01 2.25", "S -3.58 0.00 -2.30", "Ga -3.57 -2.06 1.22", "Ga -3.59 -2.07 -1.22", "S -1.73 -3.00 2.26", "S -1.79 -3.10 -2.29"], "top_of_the_path": ["Bi -0.90 1.30 -0.73", "Ga -1.21 0.73 3.30", "Ga -3.22 1.42 0.49", "S 0.22 -0.09 -2.62", "Ga -3.64 4.17 1.23", "S -1.77 3.06 2.16", "S -1.74 3.19 -2.33", "Ga 0.14 -1.72 1.06", "Ga 0.09 -2.08 -1.38", "S 1.78 -3.01 2.17", "S 1.88 -3.16 -2.41", "Ga 1.64 0.74 1.04", "Ga 2.01 0.94 -1.44", "S 3.50 -0.05 2.23", "S 3.77 -0.08 -2.51", "Ga 0.03 4.12 1.12", "Ga 0.09 4.24 -1.33", "S 1.73 2.90 2.10", "S 1.86 3.10 -2.38", "S -3.72 -0.02 2.28", "S -3.58 0.02 -2.24", "Ga -3.58 -2.08 1.14", "Ga -3.57 -2.01 -1.29", "S -1.66 -2.89 2.16", "S -1.78 -3.07 -2.36"]}, "notes_on_the_results": {"doubts": ["The finer k-mesh moved r²SCAN+rVV10's binding energy from 2.21 to 2.53 eV, so it probably depends on the cell's size too.", "The finer k-mesh moved r²SCAN+rVV10's barrier from 4.27 to 4.53 eV, so it probably depends on the cell's size too."]}, "run_times": ["relaxation with r²SCAN+rVV10 in our DFT code (4 atoms): 8 s on 8 vCPUs (AMD EPYC).", "starting structures, relaxed by the learned potential PET-MAD-S 1.6 (63 atoms): 28 s on 4 vCPUs (AMD EPYC).", "r²SCAN+rVV10 relaxations in our DFT code, with searches for lower electronic states, 36 runs (63 to 64 atoms): 27 to 763 s each on 16 vCPUs (AMD EPYC, Intel Xeon).", "a search for resting places and paths, by the learned potential PET-MAD-S 1.6 (64 atoms): 1,666 s on 8 vCPUs (AMD EPYC).", "r²SCAN+rVV10 climbing elastic band in our DFT code, with a search for lower electronic states at its top, 14 runs (64 atoms): 303 to 2,262 s each on 16 vCPUs (AMD EPYC, Intel Xeon).", "single points in our DFT code, with searches for lower electronic states, by r²SCAN+rVV10, rev-vdW-DF2, RPBE, 5 runs (1 to 64 atoms): 36 to 652 s each on 16 vCPUs (AMD EPYC, Intel Xeon).", "HSE06+rVV10 single point in our DFT code, started from r²SCAN+rVV10's, with searches for lower electronic states, 3 runs (64 atoms): 17 to 34 s each on one H100.", "single points in our DFT code, with searches for lower electronic states, by r²SCAN+rVV10 (63 atoms): 249 s on 16 vCPUs (AMD EPYC).", "HSE06+rVV10 single point in our DFT code, started from r²SCAN+rVV10's, with searches for lower electronic states, 2 runs (1 to 63 atoms): 12 to 15 s each on one H200.", "r²SCAN+rVV10 relaxation of the solid metal in our DFT code (2 atoms): 14 s on 8 vCPUs (AMD EPYC)."]}